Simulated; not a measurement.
{"formula": "CaPbVCl6", "space_group": "P-31c", "property": "refractive index and optical absorption", "method": {"name": "r²SCAN+U+rVV10 by independent particles, moved to HSE06's gap, without excitons, local fields, phonons or spin–orbit coupling", "program": "dft", "known_error": "We have no test on magnets, and in our tests on 54 other crystals with direct gaps over 1.2 eV, it missed the refractive index measured below the gap by 3% on average."}, "notes": ["In a magnet one shift for all transitions is crude, and those within an ion's own shell, which colour many such crystals, are missing. If p, d or f levels of Pb form a band edge, spin–orbit coupling mixes them, which can brighten a weak or forbidden transition, though not one that parity forbids.", "Spin–orbit coupling, which is left out, narrows the band gap by an estimated 0.75 eV, and may move the onsets by as much. A solar cell's efficiency could be far from this one.", "The onsets share the error of HSE06's gap. In our tests on 44 magnetic insulators of 3d metals, HSE06 missed the measured gap, mostly an edge of absorption, by 0.7 eV on average, and was usually too wide.", "The remaining notes are on the crystal's structure and ground state.", "In our tests on five chlorides and bromides, the gap in r²SCAN with a U was up to 1.5 eV too narrow.", "With spin–orbit coupling a gap in r²SCAN+U+rVV10 is usually too narrow, so it needn't be nearer the real one than the gap without.", "r²SCAN+U+rVV10 can choose the wrong magnetic order, or give one to a crystal that really has none."], "caution": "The crystal's structure or ground state is in some doubt; see the notes after the results.", "values": {"refractive_index_at_long_wavelengths": 1.87, "electronic_permittivity": 3.51, "refractive_index_at_589_nm": 1.92, "refractive_index_at_589_nm_by_polarisation": {"across c": 1.93, "along c": 1.91}, "birefringence_at_long_wavelengths": 0.015, "birefringence_at_589_nm": 0.014, "abbe_number": 25, "onset_of_direct_absorption_at_1_per_μm_eV": 3.68, "onset_above_band_gap_eV": 0.07, "onset_of_direct_absorption_at_10_per_μm_eV": 4.05, "direct_absorption_at_589_nm_per_μm": 0, "efficiency_of_an_ideal_solar_cell_0.5_μm_thick_by_direct_absorption_percent": 0.6}, "structure": {"cell": {"a": 6.719, "c": 12.225}, "sites": [["Ca", "2c", "1/3", "2/3", 0.25], ["Pb", "2b", 0, 0, 0], ["V", "2d", "2/3", "1/3", 0.25], ["Cl", "12i", 0.0243, 0.3701, 0.631]], "relaxed_in": "r²SCAN+U+rVV10 (U = 1 eV on V)", "starting_structure": "a calculated one from the Alexandria database"}, "ground_state": {"method": "r²SCAN+U+rVV10", "program": "dft", "energy_above_hull_meV_per_atom": 39, "magnetic_order": "antiferromagnetic", "kind_of_order_is_decided_in_this_method": false}, "notes_on_the_results": {"notes": ["Every transition is moved up by 0.79 eV, which makes the least direct gap 3.62 eV, as in HSE06. That is also its band gap, to within 0.02 eV.", "The transition across r²SCAN+U+rVV10's least direct gap, at M, is weak: its Kane energy 2|p|²/m is 0.05 eV, as a mean over polarisations (0.07 across c and 0.02 along c). That is summed over the 2 transitions within about 0.03 eV of the lowest. The first transition at that point whose mean Kane energy is 1 eV or more lies 2.40 eV higher.", "The polarisations' onsets lie close together: their spread, from where one reaches 1 per μm to where all do, is 0.03 eV.", "Up to 11 eV, the mean ε₂, smoothed by 0.1 eV, has 5 peaks, of which the lowest in energy and the most prominent are 1.0 at 4.1 eV, 4.7 at 7.4 eV, 2.7 at 9.4 eV and 3.1 at 10.5 eV.", "The remaining notes are on the crystal's structure and ground state.", "The magnetic order is undecided, since the lowest states are too close to rank with confidence.", "The gap depends on the order: in r²SCAN+U+rVV10 and on the same k-points, another state, with a net moment of 3.0 μB per formula unit, has a gap that is 0.21 eV narrower."]}, "run_times": {"this_property": ["HSE06 single point with band energies (18 atoms, 18 k-points, bands at 3 k-points, spin-polarised): 43 s on 16 vCPUs (AMD EPYC).", "r²SCAN+U+rVV10 single point with independent-particle optics (18 atoms, 108 k-points, 185 bands, k·p interpolation between the k-points, spin-polarised): 40 s on 16 vCPUs (AMD EPYC).", "r²SCAN+U+rVV10 single point with independent-particle optics (18 atoms, 108 k-points, 1 k-point for the optics, 58 empty bands, spin-polarised): 31 s on 16 vCPUs (AMD EPYC).", "Together these used 30 vCPU-minutes."]}}